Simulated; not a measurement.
{"material": "amorphous SiO₂/largely crystalline HfO₂ with an oxide layer of 75% Ta and 25% Y", "family": "dipole layers between amorphous silica and largely crystalline hafnia", "design": {"dopant": "Ta", "codopant": "Y", "share": 25}, "added_cations_1e14_per_cm2": {"Ta": 5.44, "Y": 1.81}, "method": "Learned potentials made this structure. NEP89 quenched the two films, and PET-MAD relaxed them, and then, with every mass set to 25 u, melted the middle of the stack at 5000 K, held it at 3200 K for 4.5 ps, cooled it to 1400 K in 9 ps and then to 100 K, and relaxed it. r²SCAN at 500 eV (PAW, Γ point, dipole correction) then relaxed it for up to 12 steps, towards 0.12 eV/Å. Atoms tagged 0 stayed where the potentials put them, and those tagged 2 moved as one body. The undoped stacks' and crystalline oxides' values were calculated beforehand in the DFT code, with the same PAW files. A threshold shift is the vacuum step of a blank, which is the same stack with a layer of HfO₂, less this stack's.", "check_against_measurements": "This method missed its check: for six elements, differences between mean shifts were 0.32 V off, where 0.25 was allowed and predicting no change gives 0.44. That supports a large change's direction, and not its size. The other quantities are unchecked. Measured with Y alone, in other stacks: −0.14 V for 0.1 nm of its oxide, and −0.22 V for 0.7 nm (Zheng et al., IEEE Transactions on Electron Devices, 2022).", "limits": "There is no silicon channel, gate metal or fixed charge, and the layer was put at the interface by hand. The potentials have no explicit long-range electrostatics. PET-MAD's energies favour large dipoles more than r²SCAN's do, so it probably exaggerates differences between layers. The slab's free faces can set its gap. The melt's height is fixed by an assumed volume for each oxide, which the added thickness mostly repeats.", "note": "This is one small glass. Its step scatters from glass to glass by 0.6 to 1.2 V, depending on the layer, so only the mean of many is a prediction. A state's shares are as the DFT code divides it among the atoms, and another division would give other shares.", "zero_of_the_shifts": "The blank only adds HfO₂ to HfO₂, which should shift nothing, yet its vacuum step lies 0.26 ± 0.05 V from that of the stack with no layer, for an unknown cause. So the zero of these shifts is unsure by about that much, and those from the blank were mostly more negative than the measured ones. This layer's mean shift is negative from the blank and positive from the stack with no layer, so the calculation doesn't show which way it moves a threshold.", "threshold_shift_of_all_cells_V": {"mean": -0.207, "standard_error": 0.069, "cells": 126, "mean_from_the_stack_with_no_layer": 0.056}, "r2SCAN": {"vacuum_step_hafnia_less_silica_eV": -1.306, "slab_gap_eV": 4.204, "highest_filled_state_shares": {"O": 0.96, "Si": 0.0, "Hf": 0.04, "Ta": 0.0, "Y": 0.0}, "lowest_empty_state_shares": {"O": 0.36, "Si": 0.0, "Hf": 0.13, "Ta": 0.51, "Y": 0.0}, "threshold_shift_V": -0.617, "largest_force_left_eV_per_angstrom": 0.078, "dopants": {"Ta": {"effective_coordination_number": 4.89, "oxygen_bond_angstrom": 1.922, "share_of_its_oxygens_on_Si": 0.32, "share_of_its_oxygens_on_Hf": 0.5}, "Y": {"effective_coordination_number": 5.25, "oxygen_bond_angstrom": 2.26, "share_of_its_oxygens_on_Si": 0.22, "share_of_its_oxygens_on_Hf": 0.56}}, "Si_O_Si_bridges": 42, "oxygens_on_one_Si": 12, "O_O_bonds": 0}, "structure_from_the_learned_potentials": {"cell_angstrom": [10.5, 10.5, 30.0], "elements": "O O O O O Si O Si O O O O Si O Si O Si O Si O O O O Si O Si Si Si O Si O O O Si O Si Si O Si Si O O Si O O Si O Si O O O O O O O Si Si O O O O Si O O O O O O Si O O Si O O O O Hf O Hf Hf Hf Hf O O O O O O O Hf O O O O O O Hf O Hf Hf O O O O O O Hf O O O O Hf O Hf O O O Hf O Hf O O O O Hf O O O O O Hf Hf Hf O O Hf Hf O O Hf O Hf Hf Hf O O Ta O Ta O O O Ta O Ta O O Ta O O O O O O O Y O O Ta Y", "tags": "11101000101010011001111111101001000111111101001000110011101000000100001011211122222121222121112122121111212211212121222222112212221211111211211211111111111111111111111111", "positions_angstrom": [[5.174, 0.204, 10.784], [2.971, 10.204, 9.469], [5.468, 4.791, 13.412], [7.817, 4.798, 8.163], [0.122, 4.055, 12.219], [1.522, 1.25, 6.412], [5.402, 3.393, 7.906], [4.64, 0.647, 6.543], [5.053, 2.546, 11.848], [2.52, 8.545, 5.592], [4.224, 4.529, 10.004], [1.077, 5.396, 6.893], [4.253, 0.662, 9.535], [9.558, 6.74, 8.124], [8.636, 4.002, 7.007], [9.668, 1.008, 9.728], [7.633, 7.032, 11.598], [3.071, 0.876, 6.298], [10.462, 2.067, 8.766], [3.76, 7.034, 12.837], [2.333, 7.86, 10.17], [7.693, 6.804, 9.994], [7.136, 3.721, 15.417], [9.958, 5.397, 11.613], [3.882, 9.831, 13.032], [1.174, 8.097, 11.285], [3.143, 8.416, 13.45], [1.106, 8.886, 6.31], [8.63, 5.971, 12.368], [4.436, 5.568, 5.911], [0.708, 10.421, 5.849], [0.748, 3.045, 9.826], [4.964, 9.688, 5.91], [10.241, 6.297, 6.705], [1.336, 2.779, 5.807], [8.145, 9.745, 13.017], [3.918, 3.214, 10.928], [9.112, 0.324, 12.309], [7.901, 2.659, 16.415], [10.23, 0.384, 11.149], [6.142, 6.882, 12.095], [9.507, 4.976, 10.122], [2.011, 4.146, 6.439], [0.286, 9.385, 10.849], [1.316, 8.785, 7.936], [4.153, 4.334, 8.391], [2.567, 3.439, 11.791], [5.995, 3.208, 6.382], [0.04, 7.7, 5.927], [4.352, 5.691, 7.532], [0.421, 6.692, 11.486], [6.719, 0.038, 13.15], [7.597, 3.036, 6.276], [9.241, 5.176, 6.037], [3.591, 2.092, 9.814], [1.06, 2.982, 11.402], [5.194, 6.387, 13.295], [9.753, 3.099, 7.748], [5.503, 7.121, 14.708], [5.626, 4.54, 5.517], [3.855, 8.33, 7.831], [4.02, 8.399, 6.201], [4.667, 7.1, 5.465], [5.421, 1.825, 5.778], [1.115, 1.322, 7.957], [8.114, 8.526, 11.956], [2.792, 3.655, 7.792], [5.012, 0.698, 8.128], [2.661, 8.774, 8.853], [3.067, 4.83, 5.397], [9.439, 5.309, 17.329], [8.626, 5.834, 9.093], [1.649, 4.195, 16.822], [5.782, 0.282, 21.007], [2.248, 2.042, 24.602], [5.499, 9.163, 16.582], [3.553, 4.701, 17.238], [5.718, 5.542, 20.957], [7.497, 8.439, 24.175], [2.246, 5.853, 23.079], [0.497, 8.44, 24.177], [0.497, 3.189, 24.177], [7.498, 6.966, 22.786], [0.529, 2.915, 19.029], [0.496, 9.691, 22.592], [3.369, 3.23, 18.74], [0.498, 1.718, 22.787], [5.748, 7.294, 24.601], [0.498, 4.441, 22.594], [5.752, 1.876, 18.386], [9.245, 9.733, 24.548], [5.787, 8.299, 20.749], [2.24, 3.004, 20.885], [0.874, 9.635, 15.562], [9.246, 2.042, 24.6], [9.241, 5.557, 20.966], [3.998, 8.439, 24.178], [7.496, 1.716, 22.786], [5.754, 6.911, 19.249], [5.746, 5.853, 23.079], [5.814, 3.159, 19.941], [2.398, 0.391, 20.88], [7.481, 5.768, 19.044], [5.391, 6.276, 17.234], [2.247, 7.292, 24.603], [7.314, 0.5, 18.93], [5.746, 0.604, 23.076], [9.247, 7.292, 24.602], [4.122, 8.271, 18.835], [4.124, 0.779, 19.042], [3.995, 4.439, 22.596], [0.557, 9.389, 20.532], [7.496, 9.69, 22.591], [2.35, 7.055, 19.148], [3.995, 9.689, 22.593], [9.109, 0.342, 20.909], [2.244, 9.734, 24.551], [2.246, 0.604, 23.077], [0.497, 6.967, 22.788], [9.247, 0.604, 23.076], [5.747, 2.043, 24.601], [5.746, 4.485, 24.553], [7.026, 1.284, 16.365], [0.523, 6.107, 19.157], [7.497, 3.188, 24.177], [3.997, 1.717, 22.788], [9.341, 8.022, 16.906], [3.996, 6.965, 22.791], [7.495, 4.44, 22.594], [2.244, 4.484, 24.554], [7.509, 4.378, 20.482], [9.247, 5.853, 23.078], [7.423, 9.555, 20.428], [9.502, 0.411, 17.392], [2.83, 6.708, 17.123], [4.14, 9.639, 20.434], [3.942, 4.201, 20.535], [9.246, 4.482, 24.55], [2.248, 5.556, 20.912], [9.226, 1.606, 19.227], [5.747, 9.734, 24.55], [0.446, 4.44, 20.452], [9.126, 6.951, 18.61], [3.997, 3.188, 24.178], [3.09, 8.288, 15.036], [9.387, 8.357, 20.171], [10.463, 4.458, 16.124], [0.086, 5.733, 14.798], [4.502, 7.668, 16.273], [1.624, 8.462, 12.829], [7.31, 8.287, 18.672], [1.154, 8.731, 18.46], [5.094, 0.734, 12.652], [9.04, 3.084, 20.56], [5.299, 3.549, 14.904], [0.826, 1.416, 11.789], [2.01, 1.085, 17.443], [0.762, 10.215, 17.276], [7.861, 2.907, 18.065], [8.556, 9.211, 14.479], [2.292, 8.344, 20.732], [4.824, 1.852, 14.244], [3.833, 4.645, 15.277], [3.964, 5.651, 19.143], [0.528, 0.527, 19.362], [10.317, 7.901, 14.942], [5.076, 3.154, 16.897], [9.456, 2.817, 15.905], [2.207, 1.747, 19.372], [7.654, 9.648, 16.771]]}, "structure_after_r2SCAN": {"cell_angstrom": [10.5, 10.5, 30.0], "elements": "O O O O O Si O Si O O O O Si O Si O Si O Si O O O O Si O Si Si Si O Si O O O Si O Si Si O Si Si O O Si O O Si O Si O O O O O O O Si Si O O O O Si O O O O O O Si O O Si O O O O Hf O Hf Hf Hf Hf O O O O O O O Hf O O O O O O Hf O Hf Hf O O O O O O Hf O O O O Hf O Hf O O O Hf O Hf O O O O Hf O O O O O Hf Hf Hf O O Hf Hf O O Hf O Hf Hf Hf O O Ta O Ta O O O Ta O Ta O O Ta O O O O O O O Y O O Ta Y", "tags": "11101000101010011001111111101001000111111101001000110011101000000100001011211122222121222121112122121111212211212121222222112212221211111211211211111111111111111111111111", "positions_angstrom": [[5.189, 0.254, 10.799], [2.99, 10.196, 9.478], [5.433, 4.864, 13.428], [7.817, 4.798, 8.163], [0.104, 4.052, 12.221], [1.522, 1.25, 6.412], [5.402, 3.393, 7.906], [4.64, 0.647, 6.543], [5.054, 2.598, 11.845], [2.52, 8.545, 5.592], [4.21, 4.538, 9.998], [1.077, 5.396, 6.893], [4.262, 0.672, 9.544], [9.558, 6.74, 8.124], [8.636, 4.002, 7.007], [9.651, 1.017, 9.717], [7.64, 7.034, 11.612], [3.071, 0.876, 6.298], [10.462, 2.067, 8.766], [3.759, 7.118, 12.824], [2.306, 7.861, 10.164], [7.719, 6.827, 10.002], [7.108, 3.914, 15.467], [9.941, 5.394, 11.616], [3.839, 9.92, 13.019], [1.146, 8.104, 11.278], [3.125, 8.494, 13.429], [1.106, 8.886, 6.31], [8.592, 5.925, 12.356], [4.436, 5.568, 5.911], [0.708, 10.421, 5.849], [0.746, 3.045, 9.824], [4.964, 9.688, 5.91], [10.241, 6.297, 6.705], [1.336, 2.779, 5.807], [8.133, 9.777, 13.04], [3.904, 3.227, 10.924], [9.069, 0.347, 12.276], [7.895, 2.85, 16.447], [10.207, 0.387, 11.136], [6.132, 6.923, 12.073], [9.514, 4.979, 10.114], [2.011, 4.146, 6.439], [0.249, 9.386, 10.837], [1.316, 8.785, 7.936], [4.153, 4.334, 8.391], [2.548, 3.436, 11.781], [5.995, 3.208, 6.382], [0.04, 7.7, 5.927], [4.352, 5.691, 7.532], [0.389, 6.704, 11.498], [6.69, 0.035, 13.156], [7.597, 3.036, 6.276], [9.241, 5.176, 6.037], [3.583, 2.099, 9.812], [1.042, 2.98, 11.403], [5.187, 6.464, 13.29], [9.753, 3.099, 7.748], [5.514, 7.226, 14.688], [5.626, 4.54, 5.517], [3.855, 8.33, 7.831], [4.02, 8.399, 6.201], [4.667, 7.1, 5.465], [5.421, 1.825, 5.778], [1.115, 1.322, 7.957], [8.147, 8.502, 12.048], [2.792, 3.655, 7.792], [5.012, 0.698, 8.128], [2.661, 8.774, 8.853], [3.067, 4.83, 5.397], [9.451, 5.531, 17.374], [8.626, 5.834, 9.093], [1.643, 4.42, 16.859], [5.785, 0.49, 21.049], [2.251, 2.234, 24.655], [5.507, 9.305, 16.58], [3.55, 4.889, 17.278], [5.718, 5.746, 21.006], [7.5, 8.631, 24.228], [2.249, 6.045, 23.133], [0.5, 8.632, 24.23], [0.5, 3.381, 24.23], [7.5, 7.158, 22.84], [0.52, 3.13, 19.079], [0.499, 9.883, 22.646], [3.351, 3.454, 18.797], [0.501, 1.91, 22.84], [5.751, 7.486, 24.654], [0.501, 4.633, 22.647], [5.763, 2.067, 18.452], [9.248, 9.925, 24.601], [5.806, 8.497, 20.809], [2.243, 3.188, 20.944], [0.897, 9.825, 15.619], [9.249, 2.234, 24.654], [9.24, 5.765, 21.007], [4.001, 8.631, 24.231], [7.499, 1.908, 22.84], [5.753, 7.122, 19.296], [5.749, 6.045, 23.132], [5.818, 3.366, 19.981], [2.386, 0.583, 20.934], [7.481, 5.965, 19.098], [5.394, 6.46, 17.265], [2.25, 7.484, 24.656], [7.311, 0.685, 18.966], [5.749, 0.796, 23.13], [9.25, 7.484, 24.655], [4.123, 8.482, 18.93], [4.105, 0.996, 19.11], [3.998, 4.631, 22.649], [0.572, 9.594, 20.586], [7.499, 9.882, 22.644], [2.361, 7.259, 19.208], [3.998, 9.881, 22.647], [9.112, 0.551, 20.956], [2.247, 9.926, 24.604], [2.249, 0.796, 23.131], [0.5, 7.159, 22.841], [9.25, 0.796, 23.129], [5.75, 2.235, 24.655], [5.749, 4.677, 24.606], [7.034, 1.468, 16.394], [0.53, 6.314, 19.217], [7.5, 3.38, 24.23], [4.0, 1.909, 22.841], [9.378, 8.261, 17.005], [4.0, 7.157, 22.844], [7.498, 4.632, 22.647], [2.247, 4.676, 24.607], [7.502, 4.585, 20.542], [9.25, 6.045, 23.131], [7.43, 9.756, 20.48], [9.511, 0.635, 17.436], [2.856, 6.914, 17.169], [4.139, 9.837, 20.498], [3.942, 4.411, 20.583], [9.249, 4.674, 24.604], [2.261, 5.749, 20.956], [9.238, 1.812, 19.275], [5.75, 9.926, 24.603], [0.443, 4.64, 20.502], [9.121, 7.145, 18.688], [4.0, 3.38, 24.231], [3.075, 8.374, 15.017], [9.394, 8.565, 20.232], [10.453, 4.653, 16.166], [0.07, 5.905, 14.824], [4.523, 7.812, 16.247], [1.609, 8.509, 12.808], [7.318, 8.485, 18.724], [1.182, 8.955, 18.529], [5.086, 0.796, 12.667], [9.03, 3.295, 20.594], [5.288, 3.65, 14.945], [0.809, 1.41, 11.781], [2.0, 1.3, 17.488], [0.764, 10.423, 17.329], [7.853, 3.095, 18.095], [8.571, 9.338, 14.525], [2.288, 8.533, 20.805], [4.854, 1.942, 14.252], [3.856, 4.803, 15.33], [3.98, 5.858, 19.19], [0.531, 0.739, 19.413], [10.331, 8.07, 15.048], [5.057, 3.3, 16.947], [9.443, 3.017, 15.928], [2.213, 1.942, 19.425], [7.661, 9.847, 16.836]]}, "run_times": ["melt and quench of 2 cells with the learned potential PET-MAD, 64 runs (170 atoms): 2,291 to 6,774 s each on 4 vCPUs (AMD EPYC, Intel Xeon).", "r²SCAN relaxation, 128 runs (170 atoms): 118 to 1,296 s each on 16 vCPUs (AMD EPYC, Intel Xeon).", "HSE06 single point, 4 runs (170 atoms): 442 to 1,157 s each on 16 vCPUs (AMD EPYC)."]}